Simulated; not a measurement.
{"formula": "C5H5BBrF4N", "space_group": "C2/c", "property": "refractive index and optical absorption", "method": {"name": "r²SCAN+rVV10 by independent particles, moved to HSE06's gap, without excitons, local fields, phonons or spin–orbit coupling", "program": "dft", "known_error": "In our tests on three crystals of molecules or rare-gas atoms the refractive index was 6 to 9% too high, partly because their relaxed cells are denser than the measured ones."}, "notes": ["Local fields, which are strong in a molecule or a molecular ion, would lower the index most along its bonds, and can halve the birefringence.", "The onsets rest on HSE06's gap, which is too narrow in such crystals, and leave out excitons, which lower a real edge and so take back much of that error, or reverse it. In our two tests, that gap lay 0.3 and 0.4 eV above the measured edge of absorption.", "Coordinates of k are in the reciprocal axes of the conventional cell.", "The remaining notes are on the crystal's structure and ground state.", "In a crystal of molecules, the gap in r²SCAN+rVV10 was typically 35 to 45% narrower than by G₀W₀ in our tests."], "values": {"refractive_index_at_long_wavelengths": 1.63, "electronic_permittivity": 2.66, "refractive_index_at_589_nm": 1.67, "refractive_index_at_589_nm_by_polarisation": {"at 53° from a": 1.44, "at 33° from c": 1.7, "along b": 1.83}, "birefringence_at_long_wavelengths": 0.346, "birefringence_at_589_nm": 0.387, "abbe_number": 26, "onset_of_direct_absorption_at_1_per_μm_eV": 4.92, "onset_above_band_gap_eV": 0.13, "onset_of_direct_absorption_at_10_per_μm_eV": 5.03, "direct_absorption_at_589_nm_per_μm": 0, "efficiency_of_an_ideal_solar_cell_0.5_μm_thick_by_direct_absorption_percent": 0.0}, "structure": {"cell": {"a": 5.141, "b": 22.645, "c": 7.176, "beta": 110.1}, "sites": [["C", "4e", 0, 0.1875, 0.25], ["C", "8f", 0.1316, 0.0964, 0.1446], ["C", "8f", 0.1347, 0.1572, 0.141], ["H", "4e", 0, 0.0232, 0.25], ["H", "8f", 0.2309, 0.0695, 0.0646], ["H", "8f", 0.2402, 0.1795, 0.0544], ["B", "4e", 0, 0.4311, 0.25], ["N", "4e", 0, 0.0683, 0.25], ["Br", "4e", 0, 0.2705, 0.25], ["F", "8f", 0.0008, 0.3954, 0.4091], ["F", "8f", 0.2372, 0.4672, 0.3081]], "relaxed_in": "r²SCAN+rVV10", "starting_structure": "a measured one from the Crystallography Open Database"}, "ground_state": {"method": "r²SCAN+rVV10", "program": "dft", "energy_above_hull_meV_per_atom": 174, "magnetic_order": "none"}, "notes_on_the_results": {"notes": ["Every transition is moved up by 0.86 eV, which makes the least direct gap 4.88 eV, as in HSE06. The band gap in HSE06 is 4.79 eV, and without phonons nothing is absorbed between the two.", "The transition across r²SCAN+rVV10's least direct gap, at the zone-boundary point k = (0.5, 0.5, −0.5), is forbidden or nearly so: its Kane energy 2|p|²/m is under 0.01 eV. The first transition at that point whose mean Kane energy is 1 eV or more lies 0.26 eV higher.", "Some polarisation reaches 1 per μm at 4.88 eV, and at 5.35 eV all of them do, a spread of 0.47 eV. The first polarisation lies at 21° from a and the last at 54° from c, 77° apart.", "Up to 12 eV, the mean ε₂, smoothed by 0.1 eV, has 5 peaks, of which the lowest in energy and the most prominent are 4.9 at 5.3 eV, 3.2 at 6.5 eV, 2.6 at 9.3 eV and 1.5 at 9.9 eV.", "The remaining notes are on the crystal's structure and ground state.", "Its volume ends 7% smaller than in the measured structure from which it began. The calculation leaves out thermal and zero-point expansion."]}, "run_times": {"this_property": ["HSE06 single point with band energies (34 atoms, 15 k-points, bands at 5 k-points): 10 s on 16 vCPUs (AMD EPYC).", "r²SCAN+rVV10 single point with independent-particle optics (34 atoms, 48 k-points, 24-point k-mesh for the optics, 158 bands, k·p interpolation between the k-points): 19 s on 16 vCPUs (AMD EPYC).", "r²SCAN+rVV10 single point with independent-particle optics (34 atoms, 48 k-points, 1 k-point for the optics, 55 empty bands): 22 s on 16 vCPUs (Intel Xeon).", "Together these used 14 vCPU-minutes."]}}